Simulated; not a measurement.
{"formula": "RbK2(CO3)2", "space_group": "R-3m", "property": "a calculation that gave no result", "of": {"calculation": "magnetocrystalline anisotropy", "settings": {"functional": "r2SCAN", "self-consistent": false}}, "method": {"name": "magnetocrystalline anisotropy, for the crystal as relaxed in r²SCAN", "program": "dft"}, "notes": ["The remaining notes are on the crystal's structure and ground state.", "r²SCAN can give a metal moments that are too large, or that the real one lacks, and can choose the wrong order."], "caution": "The crystal's structure or ground state is in some doubt; see the notes after the results.", "structure": {"cell": {"a": 5.519, "c": 21.688}, "sites": [["Rb", "3a", 0, 0, 0], ["K", "6c", 0, 0, 0.1955], ["C", "6c", 0, 0, 0.4313], ["O", "18h", 0.1339, 0.8661, 0.5687]], "relaxed_in": "r²SCAN", "starting_structure": "a calculated one from the Alexandria database"}, "ground_state": {"method": "r²SCAN", "program": "dft", "energy_above_hull_meV_per_atom": 29, "magnetic_order": "ferromagnetic", "kind_of_order_is_decided_in_this_method": false}, "notes_on_the_results": {"notes": ["The anisotropy is not settled, since the spins' response to spin–orbit coupling could not be solved.", "The remaining notes are on the crystal's structure and ground state.", "The crystal's relaxation began in space group C2/m with 11 atoms in the primitive cell, and ended within 0.03 Å of the higher symmetry of space group R-3m.", "The magnetic order is undecided, since a rougher run with opposed spins, which are slight within the atomic spheres, ended near or below parallel spins and wasn't followed up.", "The ground state's Fermi level lies about 0.2 eV above a gap of about 0.4 eV, with 1 electron between them for every 11 atoms, and about 0.3 eV below a gap of about 4.0 eV, with 1 hole between them for every 11 atoms. The crystal's carriers and moments are those of holes in its anions' p bands. A functional without exact exchange spreads such holes too far, and so can a hybrid on the same symmetric structure. A real crystal would probably trap them, on single anions or in bonds between two, and not be a magnetic metal."]}, "run_times": {"this_calculation": ["r²SCAN single point with force-theorem magnetic anisotropy, stopped by an error (11 atoms, 192 k-points, spin-polarised): 61 s on 16 vCPUs (Intel Xeon)."]}}